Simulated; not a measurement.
{"formula": "TiMnCo2", "space_group": "P4/mmm", "property": "electric field gradients and quadrupole couplings", "method": {"name": "r²SCAN", "program": "dft", "known_error": "In our tests on 74 crystals, none a known magnet or with a U, 83 quadrupole couplings lay typically 10% from the measured ones, but small ones can be far off, and in four salts with nearly degenerate d orbitals Fe's Mössbauer splittings were mostly 1.6 to 3 times too large."}, "notes": ["The gradients are for atoms at rest. Vzz is the tensor's principal value of largest size. A coupling is the size of eQVzz/h, for the isotope's tabulated quadrupole moment Q (Stone, IAEA, INDC(NDS)-0833, 2021).", "The gradients are those of the magnetic state, whose order, uneven filling of the orbitals or slight distortion can give a site a gradient or an asymmetry that the structure's symmetry forbids. Where it makes a site's atoms differ, the largest is given. An NQR line leaves out the hyperfine field of that order, which would split it.", "The remaining notes are on the crystal's structure and ground state.", "r²SCAN can give a metal moments that are too large, or that the real one lacks, and can choose the wrong order."], "caution": "Some of these results are doubtful; see the notes after them.", "values": {"sites": {"Ti": {"Vzz_1e21_V_per_m2": 0.62, "asymmetry": 0.0, "isotope": "49Ti", "quadrupole_coupling_size_MHz": 3.7, "highest_NQR_line_MHz": 0.792}, "Mn": {"Vzz_1e21_V_per_m2": -0.5, "asymmetry": 0.0, "isotope": "55Mn", "quadrupole_coupling_size_MHz": 3.97, "highest_NQR_line_MHz": 1.19}, "Co": {"Vzz_1e21_V_per_m2": -3.71, "asymmetry": 0.7, "Vzz_axis": "at right angles to c", "isotope": "59Co", "quadrupole_coupling_size_MHz": 37.6, "highest_NQR_line_MHz": 7.65}}}, "structure": {"cell": {"a": 4.069, "c": 3.014}, "sites": [["Ti", "1a", 0, 0, 0], ["Mn", "1c", 0.5, 0.5, 0], ["Co", "2e", 0, 0.5, 0.5]], "relaxed_in": "r²SCAN", "starting_structure": "a calculated one from the Open Quantum Materials Database"}, "ground_state": {"method": "r²SCAN", "program": "dft", "energy_above_hull_meV_per_atom": 0, "magnetic_order": "ferrimagnetic"}, "notes_on_the_results": {"notes": ["By Löwdin's projections, Co's d orbitals hold 7.85 electrons, and dxy + dx²−y² − (dxz + dyz)/2 − dz² is −0.05, with z along the axis of Vzz. These counts move charge from anions to cations, so they compare only between sites with like neighbours, and to about 0.03 electron. A positive imbalance makes Vzz more positive, but uneven p orbitals, which aren't counted, often outweigh it.", "At Ti and Mn, a coarser mesh of k-points may change the gradient by up to a quarter, or by 0.04 × 10²¹ V/m² where it is small."]}, "run_times": {"this_property": ["r²SCAN single point with electric field gradients, 2 runs (4 atoms, spin-polarised): 39 s (7,448 k-points) and 98 s (19,600 k-points) on 16 vCPUs (AMD EPYC).", "r²SCAN single point (4 atoms, 4,312 k-points, spin-polarised): 99 s on 4 vCPUs (AMD EPYC).", "Together these used 43 vCPU-minutes."]}}